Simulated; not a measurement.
{"formula": "MnFeTe2", "space_group": "P-4m2", "property": "lattice thermal conductivity", "of": {"temperature_K": 300}, "method": {"name": "harmonic phonons by finite displacements in r²SCAN+rVV10", "program": "Our DFT code for the forces and phonopy 4.13 for the interpolation, with our own scripts for the force constants and sums", "known_error": "In our tests of r²SCAN, 11 of 136 crystals with a measured structure had an imaginary mode, and in 7 crystals whose lowest mode was at 20i to 73i cm⁻¹, VASP's lay within 9 cm⁻¹ of it."}, "notes": ["Its magnetic state has less symmetry than its space group, as has any distortion that comes with it, which can split modes, and where it makes two kinds of one named point, the softer is listed.", "The values leave out spin–orbit coupling.", "The remaining notes are on the crystal's structure and ground state.", "r²SCAN's large moments can open a gap in a chalcogenide or pnictide of Fe, Co or Ni that is really a metal, as FeSe is, though a real gap may also be over twice as wide.", "r²SCAN+rVV10 can choose the wrong magnetic order, or give one to a crystal that really has none."], "caution": "Some of these results are doubtful; see the notes after them.", "values": {"conductivity_W_per_m_K": null}, "structure": {"cell": {"a": 4.12, "c": 6.298}, "sites": [["Mn", "1a", 0, 0, 0], ["Fe", "1b", 0.5, 0.5, 0], ["Te", "2g", 0, 0.5, 0.2716]], "relaxed_in": "r²SCAN+rVV10", "starting_structure": "a calculated one from the Alexandria database"}, "ground_state": {"method": "r²SCAN+rVV10", "program": "our DFT code", "energy_above_hull_meV_per_atom": 71, "magnetic_order": "antiferromagnetic", "kind_of_order_is_decided_in_this_method": false}, "notes_on_the_results": {"notes": ["No conductivity was calculated, since the Boltzmann equation needs every phonon to be real.", "There are imaginary modes at 2 of the 6 wavevectors that were calculated. The lowest calculated mode is 22i cm⁻¹ at Z. It has 52% of its kinetic energy on Te, 34% on Mn and 14% on Fe, and moves the atoms mostly perpendicular to c. Mn moves furthest. So the crystal would probably distort at 0 K, unless zero-point motion prevents it. Heat can make such a structure stable, which harmonic phonons can't show.", "The remaining notes are on the crystal's structure and ground state.", "The magnetic order is undecided, since the states that were compared may fill their orbitals differently.", "In its magnetic order, a distortion strains the crystal by up to 2.7%, which is averaged out in the structure that is given."]}, "run_times": {"this_property": ["Our DFT code, r²SCAN+rVV10 single point, 33 runs (spin-polarised): from 16 s (8 atoms, 256 k-points) to 1.7 min (16 atoms, 128 k-points) on 16 vCPUs, summing to 31 min.", "Our DFT code, PBEsol+U single point, 4 runs (8 atoms, spin-polarised): from 7 s (32 k-points, light settings) to 20 s (48 k-points) on 4 vCPUs (Intel Xeon), summing to 59 s.", "Our DFT code, PBEsol+U search for the lowest filling of the orbitals, 2 runs (8 atoms, 16 k-points, spin-polarised, light settings): 18 to 33 s each on 4 vCPUs (Intel Xeon).", "Our DFT code, PBEsol+U relaxation (8 atoms, 96 k-points, spin-polarised, 8 steps): 79 s on 4 vCPUs (Intel Xeon).", "Our DFT code, PBEsol+U relaxation (8 atoms, 200 k-points, spin-polarised, 2 steps): 16 s on 16 vCPUs (Intel Xeon).", "Our DFT code, PBEsol+U single point with band energies (8 atoms, 200 k-points, bands at 78 k-points, spin-polarised): 12 s on 16 vCPUs (AMD EPYC).", "Our DFT code, PBEsol+U single point with band energies, 2 runs (8 atoms, 200 k-points, spin-polarised): 75 s (bands at 50 k-points) and 76 s (bands at 48 k-points) on 4 vCPUs (Intel Xeon).", "Our DFT code, PBEsol+U DFPT permittivity and Born charges with their ground state (8 atoms, 96 k-points, further k-points of its own for the field's response, spin-polarised): 82 s on 16 vCPUs (Intel Xeon).", "phonopy, phonon spectrum and thermal properties from given force constants (4 atoms): 2 s on 4 vCPUs (AMD EPYC).", "phonopy, phonon density of states from given force constants (4 atoms): 2 s on 4 vCPUs (AMD EPYC).", "Together these used 9.1 vCPU-hours."]}}